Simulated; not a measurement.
{"material": "AlN with Ca on 4.17% of the cation sites and Si on 4.17% of the cation sites, stress-free", "wanted": "its permittivity, stiffness and piezoelectric constants", "series": ["AlN with 2 X on cation sites and 2 Si on cation sites, in a cell of 48 formula units, stress-free: the element X changes", "AlN with 2 Ca on cation sites and 2 X on cation sites, in a cell of 48 formula units, stress-free: the element X changes", "Wurtzites with 2 Ca on cation sites and 2 Si on cation sites, in a cell of 48 formula units, stress-free: the host changes", "AlN with n Ca on cation sites and n Si on cation sites, in a cell of 48 formula units, stress-free: the number n changes"], "method": "Plane-wave PAW DFT in our DFT code, at 0 K, in a neutral periodic cell of 48 formula units, Al44Ca2Si2N48, with a smooth cutoff centred at 570 eV (510 in HSE06). Structures were searched with the learned potential PET-MAD, and relaxed on the forces of r²SCAN+rVV10. The cations are in one fixed quasi-random arrangement. The cell's a and c are relaxed, and it keeps its hexagonal shape. Values in r²SCAN, PBEsol, LDA and HSE06 are each relaxed again in that functional, on its own lattice. Gaps are between the last filled and the first empty level on four k-points that include Γ, after a search for lower electronic states. Optical permittivities and Born charges are by perturbation theory, on k-points that our DFT code refines. The ions' harmonic response, the stiffness and the Berry phases are by finite differences on the k-point (¼, ¼, ¼), and in HSE06 on those four points.", "definitions": "Permittivities are relative and at fixed strain, stiffnesses are at fixed field, and piezoelectric constants are the proper ones. All are those of one domain, with no part from moving walls, hopping defects or a change of phase. Axis 3 is c, from a cation to the anion that it bonds along c, and the tensors are averaged about it. d33f = e33/C33 and e31f = e31 − e33·C13/C33 are a clamped film's, kt² = e33²/(e33² + ε₀·ε33·C33), and the sound speed is the longitudinal one at open circuit. The effective polar frequency is that at which one vibration with all the Born charges' strength would give the ions' part of the permittivity. The shifts are means along axis 3, for a field or a strain along it, and linearity is tested only there. Coordinations are Hoppe's effective ones.", "known_errors": ["Mean errors of r²SCAN+rVV10 against measurements at room temperature, with marks that were set beforehand: undoped wurtzites' stiffness, 5% on 15 values (mark 10%); undoped wurtzites' piezoelectric constants, 17% on 6 values (mark 20%); undoped wurtzites' static permittivity, 8% on 5 values (mark 15%); AlScN's stiffness, 5% on 14 values (mark 10%) and 8% on 6 changes with doping (mark 50%); AlScN's piezoelectric constants e, 10% on 11 values (mark 20%) and 22% on 2 changes with doping (mark 50%); AlScN's piezoelectric constants d, 13% on 7 values (mark 30%); d33 in wurtzite alloys other than AlScN, 57% on 4 values (mark 30%), which misses; their gain in d33, 37% on 6 changes with doping (mark 50%); AlN alloys' coupling, 36% on 7 values (mark 30%) and 65% on 2 changes with doping (mark 50%), which misses; AlN alloys' sound speed, 6% on 5 values (mark 7%) and 20% on 3 changes with doping (mark 50%); AlN alloys' static permittivity, 19% on 8 values (mark 20%); wurtzites' optical permittivity, 12% on 11 values (mark 10%) and 37% on 5 changes with doping (mark 50%), which misses.", "For AlN and its alloys alone, the sizes were off by these amounts: static permittivity −35 to +15% (9 values); constants e −13 to +24% (14 values); constants d −22 to +28% (9 values); coupling −4 to +94% (7 values); stiffness −16 to +14% (19 values); optical permittivity −6 to −3% (3 values).", "Most alloys' measured values are films' or resonators', and laboratories differ by up to about half, so that error may not all be the method's. Strained films, GaN's piezoelectric constants and hosts other than AlN, GaN and ZnO weren't checked against measurements.", "Against denser k-meshes, in three alloys, the semilocal permittivities, stiffnesses and e33 moved by 0.2% at most, and the shears' e by under 2%.", "In 8 polar cells VASP, along our DFT code's patterns of shifts, differed on average by 12.6% in the ions' part of ε33, 1.2% in e33 and 0.3% in C33.", "In 12 nitride alloys, the standard deviation between two or three quasi-random arrangements was 0 to 8% in e33, 1 to 12% in d33f and 0 to 5% in ε33."], "phases": {"wurtzite": {"static_permittivity_33": {"r²SCAN+rVV10": 9.45, "r²SCAN": 9.48, "PBEsol": 10.12, "LDA": 9.86, "HSE06": 9.43}, "static_permittivity_11": {"r²SCAN+rVV10": 8.01, "r²SCAN": 8.03, "PBEsol": 8.53, "LDA": 8.32, "HSE06": 7.96}, "optical_permittivity_33": {"r²SCAN+rVV10": 4.44, "r²SCAN": 4.42, "PBEsol": 4.84, "LDA": 4.74, "HSE06": 4.35}, "optical_permittivity_11": {"r²SCAN+rVV10": 4.27, "r²SCAN": 4.25, "PBEsol": 4.63, "LDA": 4.54, "HSE06": 4.19}, "e33_C_per_m2": {"r²SCAN+rVV10": 1.49, "r²SCAN": 1.44, "PBEsol": 1.56, "LDA": 1.62, "HSE06": 1.5}, "e31_C_per_m2": {"r²SCAN+rVV10": -0.58, "r²SCAN": -0.56, "PBEsol": -0.62, "LDA": -0.64, "HSE06": -0.58}, "e15_C_per_m2": {"r²SCAN+rVV10": -0.34, "r²SCAN": -0.33, "PBEsol": -0.37, "LDA": -0.39, "HSE06": -0.34}, "d33_pm_per_V": {"r²SCAN+rVV10": 5.5, "r²SCAN": 5.3, "PBEsol": 6.4, "LDA": 6.4, "HSE06": 5.6}, "d31_pm_per_V": {"r²SCAN+rVV10": -2.3, "r²SCAN": -2.2, "PBEsol": -2.7, "LDA": -2.7, "HSE06": -2.3}, "d15_pm_per_V": {"r²SCAN+rVV10": -3.0, "r²SCAN": -2.8, "PBEsol": -3.5, "LDA": -3.6, "HSE06": -3.0}, "d33f_pm_per_V": {"r²SCAN+rVV10": 4.09, "r²SCAN": 3.98, "PBEsol": 4.67, "LDA": 4.64, "HSE06": 4.17}, "e31f_C_per_m2": {"r²SCAN+rVV10": -1.03, "r²SCAN": -0.99, "PBEsol": -1.12, "LDA": -1.18, "HSE06": -1.05}, "thickness_coupling_kt2_percent": {"r²SCAN+rVV10": 6.8, "r²SCAN": 6.4, "PBEsol": 7.5, "LDA": 8.0, "HSE06": 7.0}, "C33_GPa": {"r²SCAN+rVV10": 363, "r²SCAN": 363, "PBEsol": 335, "LDA": 350, "HSE06": 360}, "C11_GPa": {"r²SCAN+rVV10": 383, "r²SCAN": 381, "PBEsol": 355, "LDA": 372, "HSE06": 382}, "C12_GPa": {"r²SCAN+rVV10": 138, "r²SCAN": 135, "PBEsol": 133, "LDA": 141, "HSE06": 138}, "C13_GPa": {"r²SCAN+rVV10": 110, "r²SCAN": 108, "PBEsol": 109, "LDA": 115, "HSE06": 112}, "C44_GPa": {"r²SCAN+rVV10": 114, "r²SCAN": 115, "PBEsol": 104, "LDA": 108, "HSE06": 115}, "sound_speed_along_c_km_per_s": {"r²SCAN+rVV10": 10.91, "r²SCAN": 10.9, "PBEsol": 10.55, "LDA": 10.69, "HSE06": 10.88}, "gap_eV": {"r²SCAN+rVV10": 4.18, "r²SCAN": 4.19, "PBEsol": 3.48, "LDA": 3.75, "HSE06": 4.98}, "lattice_constants_A": {"r²SCAN+rVV10": [3.122, 5.0], "r²SCAN": [3.126, 5.006], "PBEsol": [3.131, 5.008], "LDA": [3.106, 4.968], "HSE06": [3.124, 4.995]}, "what_explains_them_in_r²SCAN+rVV10": {"c_over_a": 1.601, "mean_u": 0.3818, "least_and_most_buckling_of_a_column_A": [0.38, 0.7], "volume_per_cation_site_A3": 21.11, "density_g_per_cm3": 3.271, "by_element": {"Al": {"coordination": 4.0, "bond_A": 1.892, "bader_charge_e": 2.5, "born_charge_11_33_e": [2.54, 2.69], "shift_against_N_pm_per_MV_per_cm": 0.22, "shift_against_N_pm_per_percent_of_strain": 0.9}, "Ca": {"coordination": 4.0, "bond_A": 2.214, "bader_charge_e": 1.42, "born_charge_11_33_e": [2.16, 2.22], "shift_against_N_pm_per_MV_per_cm": 0.17, "shift_against_N_pm_per_percent_of_strain": 2.28}, "Si": {"coordination": 4.0, "bond_A": 1.776, "bader_charge_e": 3.15, "born_charge_11_33_e": [3.07, 3.2], "shift_against_N_pm_per_MV_per_cm": 0.17, "shift_against_N_pm_per_percent_of_strain": 0.69}, "N": {"coordination": 3.8, "bond_A": 1.887, "bader_charge_e": -2.48, "born_charge_11_33_e": [-2.55, -2.69]}}, "largest_shear_stress_that_the_held_shape_leaves_GPa": 0.2, "effective_polar_frequency_11_33_per_cm": [662, 604], "ions'_part_of_the_permittivity_33": {"linear": 5.01, "between fields of ±1 MV/cm": 5.01}, "with_the_ions_clamped": {"e33_C_per_m2": -0.44, "C33_GPa": 462}, "ions'_part_of_e33_C_per_m2": {"linear": 1.92, "between strains of ±0.5%": 1.93}}}}, "changes": {"from": "AlN, stress-free", "the wurtzite phase's static permittivity along c": {"r²SCAN+rVV10": 0.3, "r²SCAN": 0.31, "PBEsol": 0.33, "LDA": 0.33, "HSE06": 0.28, "methods_agree_on_the_sign": "yes"}, "the wurtzite phase's e33, in C/m²": {"r²SCAN+rVV10": -0.02, "r²SCAN": -0.02, "PBEsol": -0.03, "LDA": -0.02, "HSE06": -0.03, "methods_agree_on_the_sign": "yes"}, "the wurtzite phase's d33 with its plane clamped, in pm/V": {"r²SCAN+rVV10": 0.17, "r²SCAN": 0.17, "PBEsol": 0.19, "LDA": 0.21, "HSE06": 0.15, "methods_agree_on_the_sign": "yes"}, "the wurtzite phase's thickness coupling kt², in %": {"r²SCAN+rVV10": 0.0, "r²SCAN": 0.0, "PBEsol": -0.1, "LDA": 0.1, "HSE06": -0.1, "methods_agree_on_the_sign": "too close to tell"}, "the wurtzite phase's C33, in GPa": {"r²SCAN+rVV10": -21, "r²SCAN": -21, "PBEsol": -19, "LDA": -21, "HSE06": -21, "methods_agree_on_the_sign": "yes"}}, "r²SCAN+rVV10_structure_of_the_wurtzite_phase": {"cell_A": [[9.367, 0.0, 0.0], [0.0, 10.816, 0.0], [0.0, 0.0, 9.999]], "fractional_positions": {"Al": "0.9985 0.0009 0.0013; 0.1660 0.2514 0.9987; 0.9995 0.1672 0.2495; 0.1657 0.4165 0.2493; 0.9993 0.9989 0.4991; 0.1677 0.2553 0.4993; 0.0002 0.1675 0.7490; 0.1634 0.4178 0.7475; 0.0005 0.4995 0.9985; 0.1658 0.7481 0.0001; 0.0001 0.6644 0.2514; 0.1633 0.9149 0.2479; 0.9968 0.5005 0.5029; 0.1598 0.7483 0.5008; 0.9987 0.6662 0.7496; 0.1625 0.9159 0.7583; 0.3334 0.9986 0.9962; 0.5026 0.2504 0.0065; 0.3322 0.1703 0.2455; 0.4975 0.4185 0.2471; 0.4976 0.2499 0.4962; 0.3336 0.1614 0.7569; 0.3334 0.5001 0.0052; 0.5025 0.7461 0.9982; 0.3324 0.6654 0.2501; 0.5051 0.9156 0.2477; 0.5044 0.7474 0.4989; 0.3290 0.6710 0.7467; 0.5013 0.9140 0.7570; 0.6683 0.0000 0.0001; 0.8326 0.2494 0.9981; 0.6682 0.1660 0.2507; 0.8364 0.4159 0.2500; 0.6687 0.9974 0.5002; 0.8329 0.2482 0.5006; 0.6653 0.1605 0.7474; 0.8353 0.4178 0.7493; 0.6689 0.5016 0.0039; 0.8327 0.7500 0.9983; 0.8321 0.9187 0.2522; 0.6726 0.5019 0.4975; 0.8354 0.7528 0.4992; 0.6724 0.6690 0.7483; 0.8358 0.9174 0.7501", "Ca": "0.3347 0.0039 0.5017; 0.4993 0.4158 0.7462", "Si": "0.3273 0.5046 0.4989; 0.6683 0.6671 0.2520", "N": "0.9970 0.0006 0.1899; 0.1629 0.2522 0.1874; 0.0016 0.1684 0.4409; 0.1707 0.4264 0.4411; 0.0007 0.0017 0.6911; 0.1685 0.2505 0.6911; 0.0000 0.1671 0.9395; 0.1688 0.4185 0.9383; 0.0000 0.4999 0.1894; 0.1667 0.7466 0.1896; 0.9959 0.6627 0.4405; 0.1445 0.9032 0.4311; 0.9998 0.4995 0.6917; 0.1624 0.7527 0.6915; 0.9985 0.6661 0.9413; 0.1620 0.9142 0.9486; 0.3344 0.9981 0.1929; 0.5043 0.2509 0.1952; 0.3300 0.1948 0.4259; 0.4913 0.4281 0.4476; 0.3311 0.9937 0.7261; 0.4974 0.2222 0.6789; 0.3346 0.1696 0.9480; 0.5022 0.4185 0.9706; 0.3300 0.5012 0.1946; 0.5100 0.7407 0.1922; 0.3328 0.6606 0.4412; 0.5235 0.9021 0.4304; 0.3079 0.5140 0.6698; 0.5013 0.7475 0.6894; 0.3338 0.6654 0.9391; 0.5039 0.9122 0.9482; 0.6691 0.0009 0.1886; 0.8325 0.2513 0.1891; 0.6673 0.1661 0.4396; 0.8349 0.4135 0.4380; 0.6683 0.9940 0.6918; 0.8318 0.2499 0.6912; 0.6661 0.1660 0.9395; 0.8328 0.4169 0.9418; 0.6700 0.5109 0.1990; 0.8241 0.7457 0.1938; 0.6706 0.6655 0.4285; 0.8340 0.9177 0.4405; 0.6917 0.5135 0.6790; 0.8363 0.7535 0.6890; 0.6688 0.6657 0.9393; 0.8341 0.9158 0.9413"}}, "run_times": ["one phase's search with PET-MAD, and its r²SCAN+rVV10 relaxations in our DFT code, 2 runs (96 atoms): 88 to 163 s each on 8 vCPUs (AMD EPYC).", "r²SCAN+rVV10 relaxations and responses to fields and strains, for 1 phase, in our DFT code (96 atoms): 607 s on 16 vCPUs (AMD EPYC).", "the phases relaxed again in r²SCAN, in our DFT code, with steps from PET-MAD (96 atoms): 49 s on 8 vCPUs (AMD EPYC).", "r²SCAN relaxations and responses to fields and strains, for 1 phase, in our DFT code (96 atoms): 333 s on 16 vCPUs (AMD EPYC).", "the phases relaxed again in PBEsol, in our DFT code, with steps from PET-MAD (96 atoms): 41 s on 8 vCPUs (AMD EPYC).", "PBEsol relaxations and responses to fields and strains, for 1 phase, in our DFT code (96 atoms): 327 s on 16 vCPUs (AMD EPYC).", "the phases relaxed again in LDA, in our DFT code, with steps from PET-MAD (96 atoms): 40 s on 8 vCPUs (AMD EPYC).", "LDA relaxations and responses to fields and strains, for 1 phase, in our DFT code (96 atoms): 336 s on 16 vCPUs (AMD EPYC).", "HSE06 relaxations and responses to fields and strains, for 1 phase, in our DFT code (96 atoms): 112 s on one H200."]}